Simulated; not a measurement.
{"formula": "RhPS", "space_group": "Pca2_1", "property": "relaxed structure and formation energy", "method": {"name": "r²SCAN", "program": "dft", "known_error": "On compounds other than oxides and halides in our tests, it missed measured formation enthalpies by 0.06 eV per atom and volumes by 1.6% on average. Its competing phases and elements may have used any of our builds. Put on one zero, their energies agreed within 0.13 meV per atom in nine of ten, but about one magnetic run in fifty ended in another state."}, "notes": ["A learned potential took the relaxation's first steps, and DFT finished it. No distortion of lower symmetry was looked for, except any that an order of spins or orbitals brings, so the crystal may be unstable against one.", "The hull is built from a list of measured and predicted phases of these elements, in the same method. Most of those were relaxed by a learned potential and then loosely by DFT, which in a few left the potential's cell as it was.", "In our tests the cohesive energies of 22 transition metals missed by 0.4 eV per atom on average, and a compound carries its elements' errors in proportion.", "The formation energy is relative to fcc Rh, black P (measured enthalpies usually start from red P or else from white P, which lies higher) and orthorhombic S₈.", "The gap in r²SCAN is typically 20 to 30% too narrow, by our tests."], "structure": {"cell": {"a": 5.661, "b": 5.698, "c": 5.641}, "sites": [["Rh", "4a", 0.0091, 0.2408, 0], ["P", "4a", 0.1094, 0.1342, 0.387], ["S", "4a", 0.1096, 0.6431, 0.1043]], "relaxed_in": "r²SCAN", "before_relaxation": {"source": "a calculated one from the Open Quantum Materials Database", "space_group": "Pca2_1", "cell": {"a": 5.682, "b": 5.716, "c": 5.663}, "sites": [["Rh", "4a", 0.0082, 0.242, 0], ["P", "4a", 0.1098, 0.1341, 0.3868], ["S", "4a", 0.1098, 0.643, 0.1049]]}}, "values": {"formation_energy_eV_per_atom": -0.869, "energy_above_hull_meV_per_atom": 0, "cohesive_energy_eV_per_atom": 4.8, "band_gap_eV": 1.63, "gap_is_direct": false, "least_direct_gap_eV": 1.96, "density_g_per_cm3": 6.06, "volume_Å3_per_atom": 15.16, "magnetic_order": "none", "dimensions_of_bonding": 3, "is_polar": true, "nearest_neighbours_Å": {"P–S": 2.16, "Rh–P": 2.33}, "neighbours": {"Rh": "3 P (2 at 2.33 and 1 at 2.34 Å) and 3 S (1 at 2.42 and 2 at 2.43 Å) [RhP₃S₃ octahedron, angles 84 to 95°]", "P": "1 S at 2.16 Å and 3 Rh (2 at 2.33 and 1 at 2.34 Å)", "S": "1 P at 2.16 Å and 3 Rh (1 at 2.42 and 2 at 2.43 Å)"}, "shortest_distances_of_other_pairs_Å": {"Rh–Rh": 3.92}, "lowest_mixture_of_other_formulas": [{"formula": "RhP2", "space_group": "P2_1/c", "share_of_atoms": 0.5, "formation_energy_eV_per_atom": -0.741, "structure_is_from": "the Materials Project"}, {"formula": "RhS2", "space_group": "Pnma", "share_of_atoms": 0.5, "formation_energy_eV_per_atom": -0.568, "structure_is_by_analogy": true}], "energy_above_that_mixture_meV_per_atom": -215}, "measured": ["Measured on RhPS (pyrite type): density 6.14 g/cm³ (298 K, X-ray density)."], "notes_on_the_results": {"notes": ["Through its 3 S, Rh shares corners with 6 Rh (Rh–S–Rh 114 to 115°). That count leaves out P.", "Another structure of this formula, one from the Materials Project in space group P2_13, lies 17 meV per atom above the crystal.", "The relaxed crystal is itself among the listed phases, one from Alexandria.", "No moments survive from a start with parallel spins.", "The band gap is indirect, from a point near k = (0.41, 0.44, 0) to a point near k = (0.4, 0.5, 0.4). The least direct gap lies at a point near k = (0.43, 0.37, 0.03). Here k is in the reciprocal axes of the conventional cell."]}, "run_times": {"relaxation_and_ground_state": ["The learned potential PET-MAD, first guess at the structure, which DFT may not use (12 atoms): 12 s on 4 vCPUs (AMD EPYC).", "r²SCAN single point, 2 runs (12 atoms): 13 s (54 k-points, spin-polarised) and 21 s (200 k-points) on 4 vCPUs (AMD EPYC).", "r²SCAN relaxation (12 atoms, 54 k-points, 6 steps): 17 s on 4 vCPUs (AMD EPYC).", "r²SCAN single point with band energies, 4 runs (12 atoms, 54 k-points): from 10 s (bands at 15 k-points) to 25 s (bands at 95 k-points) on 4 vCPUs (AMD EPYC), summing to 61 s.", "Together these used 8.3 vCPU-minutes."]}}